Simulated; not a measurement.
{"formula": "MnFe4B2P", "space_group": "I4/mcm", "property": "orbital make-up of the electronic states", "method": {"name": "r²SCAN, with Löwdin's projections of the states", "program": "our DFT code", "known_error": "In our tests on 61 crystals, our DFT code and VASP agreed within 0.05 eV on a centre and 1 point on a share nine times in ten, but another choice of orbitals often changes a share by 10 to 60% of itself, and typically moves a centre by 0.1 eV, or by 0.3 for an early metal's d and 0.7 for a metal's p."}, "notes": ["Our DFT code projects the states on free atoms' orbitals, made orthogonal by Löwdin's method, and our own script averages over energy, so counts and shares are approximate.", "A shell's centre is the mean energy of the middle 80% of its filled states, over all its element's atoms, and its marks are the means around their 10% and 90% points. Its count includes its share of the bonds, so a formally empty shell has one too.", "Energies are from the Fermi level, and states are counted down to −12 eV, or −17 for B 2p and P 3p. A shell may have gaps between its marks, so its centre is a mean and needn't be a level. Weight in a distant band can pull a mark far out, and the centre too.", "Densities of states are of both spins, and are converged to about 5%, except beside narrow peaks and in dips. Those at the Fermi level are averaged over about 0.1 eV, so beside a steep edge they take in its tail.", "The rest of the states lies in shells that aren't named, such as most elements' outer s, or in no orbital, as between the atoms. Most metals' empty p shells aren't projected on, so their neighbours' counts and shares take in part of that weight.", "The remaining notes are on the crystal's structure and ground state.", "r²SCAN puts the magnetic metals Cr, Fe and Co too low in energy beside many of their compounds, so one that has been made can seem unstable, most of all where that element is among its competing phases.", "r²SCAN can give a metal moments that are too large, or that the real one lacks, and can choose the wrong order."], "structure": {"cell": {"a": 5.515, "c": 10.255}, "sites": [["Mn", "4c", 0, 0, 0], ["Fe", "16l", 0.1686, 0.6686, 0.1407], ["B", "8h", 0.3829, 0.8829, 0], ["P", "4a", 0, 0, 0.25]], "relaxed_in": "r²SCAN", "starting_structure": "a calculated one from the Materials Project"}, "values": {"filled_shells": {"Mn 3d": {"electrons_per_atom": 5.8, "centre_eV": -2.76, "lower_mark_eV": -5.9, "upper_mark_eV": -1.0}, "Fe 3d": {"electrons_per_atom": 6.8, "centre_eV": -2.93, "lower_mark_eV": -5.5, "upper_mark_eV": -1.0}, "B 2p": {"electrons_per_atom": 2.8, "centre_eV": -5.02, "lower_mark_eV": -8.8, "upper_mark_eV": -2.0}, "P 3p": {"electrons_per_atom": 3.8, "centre_eV": -5.96, "lower_mark_eV": -7.9, "upper_mark_eV": -2.8}}, "states_at_the_fermi_level_per_eV_per_atom": 0.58, "mean_states_per_eV_per_atom_in_ranges_from_the_fermi_level": {"−1.5 to 0 eV": 0.56, "−0.3 to 0 eV": 0.53, "0 to 0.3 eV": 0.55, "0 to 1.5 eV": 0.58}, "shares_at_the_fermi_level_percent": {"Fe 3d": 71, "Mn 3d": 10, "B 2p": 9, "P 3p": 4, "the rest": 6}, "states_at_the_fermi_level_per_eV_per_atom_of_its_element": {"Mn 3d": 0.48, "Fe 3d": 0.82, "B 2p": 0.2, "P 3p": 0.16}}, "ground_state": {"method": "r²SCAN", "program": "our DFT code", "energy_above_hull_meV_per_atom": 38, "magnetic_order": "ferromagnetic"}, "notes_on_the_results": {"notes": ["Within 1.5 eV of the Fermi level the density of states, per eV and atom and averaged over about 0.1 eV, is highest (1.07) at the lower end of that range. Within 1.5 eV of the Fermi level it is lowest (0.38) at −0.80 eV."]}, "run_times": {"this_property": ["Our DFT code, r²SCAN single point with density of states (16 atoms, 7×7×7 k-mesh, 14×14×14 k-mesh for the density of states, spin-polarised): 67 s on 16 vCPUs (AMD EPYC)."]}}